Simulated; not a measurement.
{"formula": "CuCl", "space_group": "Pa-3", "property": "refractive index and optical absorption", "method": {"name": "r²SCAN by independent particles, moved to HSE06's gap, without excitons, local fields, phonons or spin–orbit coupling", "program": "dft", "known_error": "In our tests on 54 crystals with direct gaps over 1.2 eV, it missed the refractive index measured below the gap by 3% on average, while Abbe numbers were about a quarter too high, and absorption near the edge was often only half the measured."}, "notes": ["The onsets share the error of HSE06's gap. In our tests on 80 compounds of Cu or Ag, HSE06 missed the measured gap by 0.35 eV on average, and was usually too narrow.", "The remaining notes are on the crystal's structure and ground state.", "Another structure of this formula, one from Alexandria in space group I4/m, lies 49 meV per atom below the crystal.", "A real form can lie above another if it is made at high pressure or temperature. DFT can also misrank two forms, as r²SCAN puts rutile above anatase, and hcp Co above bcc.", "r²SCAN binds monovalent Cu in halides too weakly against divalent Cu and the metal, by 0.3 to 0.5 eV for each Cu atom in our tests against measurement. So it makes the real CuCl, CuBr and CuI unstable, and halides with less Cu too stable.", "r²SCAN puts Cu's and Ag's filled d levels too high, so such a compound's gap is typically 1 to 2 eV too narrow, and can close."], "caution": "Some of these results are doubtful; see the notes after them.", "values": {"refractive_index_at_long_wavelengths": 2.2, "electronic_permittivity": 4.83, "refractive_index_at_589_nm": 2.33, "abbe_number": null, "onset_of_direct_absorption_at_1_per_μm_eV": 2.23, "onset_above_band_gap_eV": 0.05, "onset_of_direct_absorption_at_10_per_μm_eV": 4.11, "direct_absorption_at_589_nm_per_μm": 0, "efficiency_of_an_ideal_solar_cell_0.5_μm_thick_by_direct_absorption_percent": 15.0}, "measured": ["Measured on CuCl (F-43m): electronic permittivity 3.7.", "Measured on CuCl (γ, F-43m): electronic permittivity 3.61 (298 K).", "Measured on CuCl (F-43m): refractive index 1.996 (single crystal, at 535 nm, 298 K).", "Measured on CuCl (F-43m): refractive index 1.92 (at 5000 nm).", "Measured on CuCl (F-43m): refractive index 2.019 (at 488 nm)."], "structure": {"cell": {"a": 6.513}, "sites": [["Cu", "8c", 0.1188, 0.1188, 0.1188], ["Cl", "8c", 0.3432, 0.3432, 0.3432]], "relaxed_in": "r²SCAN", "starting_structure": "a calculated one from the Materials Project"}, "ground_state": {"method": "r²SCAN", "program": "dft", "energy_above_hull_meV_per_atom": 77, "magnetic_order": "none"}, "notes_on_the_results": {"notes": ["Every transition is moved up by 1.33 eV, which makes the least direct gap 2.18 eV, as in HSE06. That is also its band gap.", "The transition across r²SCAN's least direct gap, at Γ, is weak: its Kane energy 2|p|²/m is 0.53 eV, as a mean over polarisations. That is summed over the 3 transitions within about 0.03 eV of the lowest. The first transition at that point whose mean Kane energy is 1 eV or more lies 0.59 eV higher.", "Up to 9 eV, the mean ε₂, smoothed, has peaks of 8.0 at 4.7 eV and 2.3 at 6.0 eV.", "The index rises by 0.0719 from 656 to 486 nm, for an Abbe number of 18.5, which doesn't count, since the crystal absorbs at or near those wavelengths.", "Sunlight (AM1.5G) offers 10.9 mA/cm² above the band gap of 2.18 eV, of which a film 500 nm thick on a mirror, with no reflection at its front, absorbs 8.7. With only the radiative loss of a perfect absorber with that gap, a film's efficiency would be 15.0%. That is as uncertain as the absorption near the edge.", "The shift exceeds the gap that it corrects, so the strength of the absorption near the edge is uncertain.", "Spin–orbit coupling, which is left out, narrows the band gap by 0.06 eV, and may move the onsets by as much."]}, "run_times": {"this_property": ["HSE06 single point with band energies (16 atoms, 54 k-points, bands at 2 k-points): 39 s on 16 vCPUs (AMD EPYC).", "r²SCAN single point with independent-particle optics, 2 runs (16 atoms, 128 k-points): 17 s (1 k-point for the optics, 22 empty bands) and 5.4 min (56 empty bands) on 4 vCPUs (AMD EPYC).", "Together these used 33 vCPU-minutes."]}}